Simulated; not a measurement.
{"formula": "La7Pt3", "space_group": "P6_3mc", "property": "surface energy and work function", "of": {"face": "(1 0 -1 1)", "terminations": ["La (out of 3 La), with La3Pt2 at 1.92 Å beneath it as cut", "Pt, with 2 La (out of 3 La) at 0.28 Å and 2 La at 0.43 Å beneath it as cut"]}, "method": {"name": "r²SCAN on a slab", "program": "dft", "known_error": "In our r²SCAN tests, work functions were 0.2 eV too low on average and up to 0.7 (37 faces of 16 crystals), and five elements' mean surface energies within 21% of measurement; compounds' are untested."}, "notes": ["The surface stress is rough: in our test on one face of a metal, it went from 0.8 to 1.9 N/m with the mesh and the thickness.", "The cut isn't flat, but goes round some atoms.", "The cut breaks 21.7 La–La (3.56 to 4.01 Å) and 13.0 La–Pt (2.95 to 3.81 Å) bonds per nm², for the two new faces together.", "The slab's two sides differ, so its energy and stress are their means, and any pair of numbers is in the order of the terminations.", "The slab is bare and stoichiometric. A learned potential (PET-OMat) chose its cut and starting positions, from which r²SCAN relaxed it, with its middle held. A reconstruction may have been missed, and no other thickness was tried.", "The values leave out spin–orbit coupling."], "values": {"mean_surface_energy_J_per_m2": 0.91, "work_function_eV": [2.59, 2.77], "mean_tensile_surface_stress_averaged_over_directions_N_per_m": 0.7, "outer_atoms_move_out_from_slab_middle_A": [{"La": -0.33}, {"Pt": -0.64}]}, "structure": {"cell": {"a": 10.347, "c": 6.618}, "sites": [["La", "2b", "1/3", "2/3", 0], ["La", "6c", 0.1265, 0.8735, 0.2189], ["La", "6c", 0.4636, 0.5364, 0.5283], ["Pt", "6c", 0.1883, 0.8117, 0.769]], "relaxed_in": "r²SCAN", "starting_structure": "a calculated one from the Materials Project", "slab": {"atoms": 40, "thickness_A": 10.6, "surface_cell": {"a": 10.35, "b": 12.28, "gamma": 65.1}}}, "ground_state": {"method": "r²SCAN", "program": "dft", "energy_above_hull_meV_per_atom": 0, "magnetic_order": "none"}, "notes_on_the_results": {"notes": ["Another cut of this face gives 0.92 J/m², as the mean of its two sides."]}, "run_times": {"this_property": ["The learned potential PET-OMat, first guess at the structure, which DFT may not use (20 atoms): 8 s on 4 vCPUs (AMD EPYC).", "The learned potential PET-OMat, screening and relaxations of candidate slabs, 3 runs (at most 112 atoms): from 2.0 min (1 face) to 3.8 min (11 faces) on 16 vCPUs (AMD EPYC), summing to 8.7 min.", "r²SCAN relaxation in a fixed cell, 5 runs (cell with vacuum): from 69 s (40 atoms, 16 k-points, 6 steps) to 8.3 min (80 atoms, 12 k-points, 6 steps) on 16 vCPUs (AMD EPYC), summing to 18 min.", "r²SCAN single point, 9 runs: from 56 s (20 atoms, 360 k-points) to 8.7 min (80 atoms, 24 k-points, cell with vacuum) on 16 vCPUs (AMD EPYC), summing to 24 min.", "Together these used 14 vCPU-hours.", "These runs were for 5 cuts of its faces together."]}}